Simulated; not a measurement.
{"title": "GeH₄(g) → GeH₃* + H*, at the two atoms of one dimer (bare Si and bare Si) on Si(001)-2×1, strained by −1.5% in its plane", "sort": "dissociative adsorption", "process": "epitaxy on Si from the vapour, or its doping, pretreatment or contamination", "equation": "GeH₄(g) → GeH₃* + H*", "surface": "Si(001)-2×1, strained by −1.5% in its plane: rows of dimers, eight to a cell. It is clean. The site is the two atoms of one dimer (Si and Si), which are bare. In the equation, * marks a group on the surface.", "molecules": ["germane"], "series": [{"series": "dissociative adsorption, as the strain changes (reaction: GeH₄(g) → GeH₃* + H*; crystal: Si; face: (001)-2×1; cover of the other sites: none; at the two atoms of one dimer (bare Si and bare Si))", "what_changes": "the strain", "here": "strained by −1.5% in its plane"}, {"series": "dissociative adsorption, as the reaction changes (crystal: Si; face: (001)-2×1; cover of the other sites: none; strain: strained by −1.5% in its plane; at the two atoms of one dimer (bare Si and bare Si))", "what_changes": "the reaction", "here": "GeH₄(g) → GeH₃* + H*"}, {"series": "dissociative adsorption, as the crystal changes (reaction: GeH₄(g) → GeH₃* + H*; face: (001)-2×1; cover of the other sites: none; site: the two atoms of one dimer; strain: strained by −1.5% in its plane)", "what_changes": "the crystal", "here": "Si, at the two atoms of one dimer (bare Si and bare Si)"}], "method": {"slab": "The slab has 7 atomic layers, and was built, before its strain, at the bulk's r²SCAN+rVV10 lattice constants. Its lowest two layers are held, as is the underside's ending of H. The top's reconstruction and cover were chosen, and weren't tested against others. For this record DFT relaxed all but the 64 held atoms of the slab's 144 (Si₁₁₂H₃₂), in a periodic cell of 15.14 by 15.14 Å at 90° (2.29 nm²) that is 25 Å high.", "dft": "Plane-wave PAW DFT in our DFT code, with a cutoff of 510 eV (around which the plane waves fade out), the single k-point (0.25, 0.25), Gaussian smearing of 0.02 eV and a dipole correction. Each gas is one molecule in a box, at the same cutoff. Structures were converged on r²SCAN+rVV10's own forces, to 0.03 eV/Å unless a doubt says otherwise, by our optimiser, in which a learned potential only chooses the next point. Each energy is then a single point with a search for lower electronic states, magnetic ones included. The values in HSE06-D3(BJ), rev-vdW-DF2 and RPBE are such single points on r²SCAN+rVV10's structures, and not those methods' own minima or saddles. RPBE has no dispersion term, so can put a state that dispersion binds, as it does a large adsorbed molecule, far too high.", "search": "Paths were searched with the potential PET-MAD (PET-MAD-S 1.6, learned from r²SCAN without spin), with D3(BJ) added. From 2 choices of reacting atoms it relaxed 192 poses with the bonds half made, tried to climb from 7 of them to saddles, and drove the bonds from 20 other starts, and found 14 paths, repeats included. Some of those tries were on this slab with its other bare atoms of group IV capped by H, since the potential can let them catch the fragments. A saddle from there was only a first guess on the bare slab. One of the lowest paths was then tried in DFT. Each saddle has a negative curvature in DFT, and was followed down on both sides. A lower path, or another reaction altogether, may exist. Any barrier between the gas and the path's start wasn't searched for in DFT.", "zero_point_terms": "They are harmonic, from the vibrations of 11 atoms at and around the reacting bonds, with all the others held. Each is for r²SCAN+rVV10's own states, and needn't suit a method whose value is between others.", "warnings": "The optimiser's points go through the program's interface for dynamics, which can warn of a trajectory's energy whenever the search jumps to an unrelated structure. A real change of electronic state at a given structure shows against its single point, and is then listed as a doubt."}, "known_errors": ["This sort of step missed our check against measurements. Against 3 measured activation energies of hydrides' and HCl's sticking on Si(001) and Ge(001), with zero-point terms added and the lowest of our mechanisms for each, r²SCAN+rVV10 was off by 0.33 eV on average (98% of their mean size), and too low in each. On the same structures the error was 0.26 eV (77%) in HSE06-D3(BJ), 0.21 eV (62%) in rev-vdW-DF2, 0.19 eV (57%) in RPBE. An apparent activation energy of sticking is only a rough measure of the saddle's energy from the gas.", "In 94 random steps of this kind, a second search with two to four times the tries found a path more than 0.1 eV lower, or one with no barrier, in 6, where barriers averaged 1.0 eV. Six slower ones hadn't ended, and neither search can find a mechanism that wasn't among its routes.", "On our structures, mostly of non-metals, VASP's single points repeated 133 of r²SCAN+rVV10's barriers to 0.008 eV on average (1% of their mean size), and 159 reaction energies to 0.012 eV (1%). A finer k-mesh moved such values by under 0.01 eV on average (under 1%), and by 0.17 eV at most.", "Energies are electronic ones, extrapolated to no smearing, with no zero-point, thermal or entropy terms and no spin–orbit coupling. They hold for this slab and coverage, and the slab's size wasn't varied for this case."], "reacting_bonds": {"site_and_mechanism": "GeH₃ goes to a surface Si atom and H to the other", "bonds_to_form": ["Ge145–Si12", "H146–Si11"], "bonds_to_break": ["Ge145–H146"]}, "outcome": "One saddle was found on the path.", "values": [{"quantity": "barrier", "definition": "The energy of the saddle less that of the path's start.", "eV": {"r²SCAN+rVV10": 0.36, "HSE06-D3(BJ)": 0.37, "rev-vdW-DF2": 0.38, "RPBE": 0.38}, "agreement": "The slab's 3 methods with dispersion span 0.02 eV, or 6% of r²SCAN+rVV10's value.", "zero_point_term_to_add_eV": {"r²SCAN+rVV10": -0.02}}, {"quantity": "saddle's energy from the gas", "definition": "The energy of the saddle less that of the reactants apart. It's negative where the saddle lies below the gas's level.", "eV": {"r²SCAN+rVV10": -0.1, "HSE06-D3(BJ)": -0.18, "rev-vdW-DF2": -0.02, "RPBE": 0.35}, "agreement": "The slab's 3 methods with dispersion agree on the sign, and span 0.16 eV. RPBE, without dispersion, has the opposite sign to r²SCAN+rVV10.", "zero_point_term_to_add_eV": {"r²SCAN+rVV10": 0.0}}, {"quantity": "reverse barrier", "definition": "The energy of the saddle less that of the path's end.", "eV": {"r²SCAN+rVV10": 2.27, "HSE06-D3(BJ)": 2.26, "rev-vdW-DF2": 2.13, "RPBE": 2.1}, "agreement": "The slab's 3 methods with dispersion span 0.14 eV, or 6% of r²SCAN+rVV10's value.", "zero_point_term_to_add_eV": {"r²SCAN+rVV10": -0.05}}, {"quantity": "adsorption energy", "definition": "The energy of the path's start less that of the reactants apart. It's negative where the gas binds, before it reacts. Only places near the reacting sites were searched.", "eV": {"r²SCAN+rVV10": -0.46, "HSE06-D3(BJ)": -0.56, "rev-vdW-DF2": -0.41, "RPBE": -0.03}, "agreement": "The slab's 3 methods with dispersion agree on the sign, and span 0.15 eV, or 33% of r²SCAN+rVV10's value.", "zero_point_term_to_add_eV": {"r²SCAN+rVV10": 0.03}}, {"quantity": "reaction energy", "definition": "The energy of the path's end less that of the reactants apart. It's negative where the step releases energy. The product is the minimum in which this path ends, and may not be the lowest.", "eV": {"r²SCAN+rVV10": -2.38, "HSE06-D3(BJ)": -2.44, "rev-vdW-DF2": -2.15, "RPBE": -1.76}, "agreement": "The slab's 3 methods with dispersion agree on the sign, and span 0.29 eV, or 12% of r²SCAN+rVV10's value. RPBE, without dispersion, has the same sign as r²SCAN+rVV10.", "zero_point_term_to_add_eV": {"r²SCAN+rVV10": 0.06}}], "rate_constants": {"about": "log₁₀ of rates in s⁻¹ over one saddle at one site, by harmonic transition-state theory. Each takes its method's energies, and r²SCAN+rVV10's quantum vibrations of the atoms that the zero-point terms cover, with those under 50 cm⁻¹ raised to that. The spread is that of the methods with dispersion. It isn't the whole error, since tunnelling, other paths, anharmonic motion and the other atoms' entropy are left out. None is given where a barrier is too low for the theory, or from a molecule that the method binds by under 3kT. They haven't been checked against measurements, and aren't rates of growth or etching.", "tables": [{"of": "From the gas over the saddle. It's for a free site and an ideal gas at 1 Torr, and holds while adsorbed molecules mostly desorb again. None is given where they would mostly fill the site.", "rates": [{"celsius": 400, "log10_per_second": {"r²SCAN+rVV10": 3.1, "HSE06-D3(BJ)": 3.7, "rev-vdW-DF2": 2.5, "RPBE": -0.2}, "spread_in_decades": 1.2}, {"celsius": 600, "log10_per_second": {"r²SCAN+rVV10": 3.1, "HSE06-D3(BJ)": 3.6, "rev-vdW-DF2": 2.7, "RPBE": 0.5}, "spread_in_decades": 0.9}, {"celsius": 800, "log10_per_second": {"r²SCAN+rVV10": 3.2, "HSE06-D3(BJ)": 3.5, "rev-vdW-DF2": 2.8, "RPBE": 1.1}, "spread_in_decades": 0.7}, {"celsius": 1000, "log10_per_second": {"r²SCAN+rVV10": 3.2, "HSE06-D3(BJ)": 3.5, "rev-vdW-DF2": 2.9, "RPBE": 1.4}, "spread_in_decades": 0.6}]}, {"of": "From the path's start over the saddle. The molecule can desorb instead, so this doesn't rank gases by how readily they react.", "rates": [{"celsius": 400, "log10_per_second": {"r²SCAN+rVV10": 9.5, "HSE06-D3(BJ)": 9.4, "rev-vdW-DF2": 9.3, "RPBE": null}, "spread_in_decades": 0.2}, {"celsius": 600, "log10_per_second": {"r²SCAN+rVV10": 10.1, "HSE06-D3(BJ)": 10.0, "rev-vdW-DF2": 10.0, "RPBE": null}, "spread_in_decades": 0.1}, {"celsius": 800, "log10_per_second": {"r²SCAN+rVV10": 10.5, "HSE06-D3(BJ)": 10.4, "rev-vdW-DF2": 10.4, "RPBE": null}, "spread_in_decades": 0.1}, {"celsius": 1000, "log10_per_second": {"r²SCAN+rVV10": 10.7, "HSE06-D3(BJ)": 10.7, "rev-vdW-DF2": 10.6, "RPBE": null}, "spread_in_decades": 0.1}]}, {"of": "Backwards from the path's end over the saddle.", "rates": [{"celsius": 400, "log10_per_second": {"r²SCAN+rVV10": -4.0, "HSE06-D3(BJ)": -3.9, "rev-vdW-DF2": -2.9, "RPBE": -2.7}, "spread_in_decades": 1.1}, {"celsius": 600, "log10_per_second": {"r²SCAN+rVV10": -0.2, "HSE06-D3(BJ)": -0.1, "rev-vdW-DF2": 0.7, "RPBE": 0.8}, "spread_in_decades": 0.9}, {"celsius": 800, "log10_per_second": {"r²SCAN+rVV10": 2.3, "HSE06-D3(BJ)": 2.4, "rev-vdW-DF2": 3.0, "RPBE": 3.1}, "spread_in_decades": 0.7}, {"celsius": 1000, "log10_per_second": {"r²SCAN+rVV10": 3.9, "HSE06-D3(BJ)": 4.0, "rev-vdW-DF2": 4.5, "RPBE": 4.6}, "spread_in_decades": 0.6}]}]}, "notes": ["HSE06-D3(BJ)'s values are less sure, since the program warned of the surface before the step, the path's start, the saddle and the path's end (dispersion reference change)."], "states": {"about": "All of these are r²SCAN+rVV10's, unless a key names another method. An atom's number is its place in the cell, and a bonded neighbour is any atom within about 1.3 times the sum of the covalent radii, which at a saddle can be a mere contact. Energies count from the surface before the step, with any arriving gas far away. An imaginary wavenumber is from DFT's curvature along a direction that the optimiser's model gave, so its size is a lower limit. Stiff vibrations are the harmonic ones above 1300 cm⁻¹, of the atoms around the reacting bonds alone. Bader's charges are left out where their basins were doubtful, and on a slab with covalent bonds between like atoms, where their signs can mislead. Löwdin's are on another scale, and are too positive by the electrons that their orbitals miss, as their mean shows. A slab's gap and edges are those of the whole thin slab at its k-points, surface states and underside included, so they aren't the material's own. Those points omit Γ, so they can overstate even the slab's gap, and serve only to compare states. Where a molecule has no bound empty level, its LUMO is a state of its box. The dipole is the whole cell's, and is positive where its positive end is on top.", "in_order": [{"state": "the surface before the step", "is": "a minimum", "bonded_neighbours_Å": {"Si11": "Si27 2.32, Si23 2.32, Si12 2.34", "Si12": "Si11 2.34, Si24 2.38, Si28 2.38"}, "loewdin_charges_e": {"Si11": 0.25, "Si12": -0.12, "mean of all atoms": 0.04}, "gap_eV": {"r²SCAN+rVV10": 0.74, "HSE06-D3(BJ)": 1.13}, "band_edges_from_the_vacuum_eV": {"r²SCAN+rVV10": {"highest_filled": -5.41, "lowest_empty": -4.67}, "HSE06-D3(BJ)": {"highest_filled": -5.58, "lowest_empty": -4.45}}, "dipole_e_Å": -0.3}, {"state": "the arriving gas", "is": "a molecule of GeH₄", "lengths_Å": {"Ge145–H146": 1.52}, "stiff_vibrations_per_cm": [2165, 2175, 2176, 2176], "bonded_neighbours_Å": {"Ge145": "H146 1.52, H149 1.52, H148 1.52, H147 1.52", "H146": "Ge145 1.52"}, "loewdin_charges_e": {"Ge145": 0.39, "H146": -0.04, "mean of all atoms": 0.04}, "homo_lumo_gap_eV": {"r²SCAN+rVV10": 8.5, "HSE06-D3(BJ)": 8.66}}, {"state": "the path's start", "is": "a minimum", "energy_eV": -0.46, "lengths_Å": {"Ge145–Si12": 3.82, "H146–Si11": 1.78, "Ge145–H146": 1.61}, "stiff_vibrations_per_cm": [1761, 2162, 2208, 2223], "bonded_neighbours_Å": {"Si11": "H146 1.78, Si23 2.34, Si27 2.34, Si12 2.39", "Si12": "Si24 2.38, Si28 2.38, Si11 2.39", "Ge145": "H149 1.51, H148 1.51, H147 1.52, H146 1.61", "H146": "Ge145 1.61, Si11 1.78"}, "loewdin_charges_e": {"Si11": 0.24, "Si12": -0.18, "Ge145": 0.51, "H146": -0.07, "mean of all atoms": 0.04}, "gap_eV": {"r²SCAN+rVV10": 0.77, "HSE06-D3(BJ)": 1.16}, "dipole_e_Å": 0.15}, {"state": "the saddle", "is": "a saddle", "energy_eV": -0.1, "lengths_Å": {"Ge145–Si12": 2.95, "H146–Si11": 1.59, "Ge145–H146": 1.84}, "angles_deg": {"H146–Ge145–Si12": 76, "Ge145–H146–Si11": 120}, "imaginary_wavenumber_per_cm": 215, "stiff_vibrations_per_cm": [1718, 2080, 2144, 2187], "bonded_neighbours_Å": {"Si11": "H146 1.59, Si27 2.34, Si23 2.34, Si12 2.40, Ge145 2.97", "Si12": "Si24 2.36, Si28 2.36, Si11 2.40, Ge145 2.95", "Ge145": "H148 1.52, H149 1.52, H147 1.54, H146 1.84, Si12 2.95, Si11 2.97", "H146": "Si11 1.59, Ge145 1.84"}, "loewdin_charges_e": {"Si11": 0.21, "Si12": -0.17, "Ge145": 0.5, "H146": -0.05, "mean of all atoms": 0.04}, "gap_eV": {"r²SCAN+rVV10": 0.77, "HSE06-D3(BJ)": 1.15}, "dipole_e_Å": 0.07}, {"state": "the path's end", "is": "a minimum", "energy_eV": -2.38, "lengths_Å": {"Ge145–Si12": 2.37, "H146–Si11": 1.49, "Ge145–H146": 4.09}, "stiff_vibrations_per_cm": [2106, 2133, 2144, 2160], "bonded_neighbours_Å": {"Si11": "H146 1.49, Si27 2.35, Si23 2.35, Si12 2.40", "Si12": "Si28 2.35, Si24 2.35, Si11 2.40, Ge145 2.37", "Ge145": "H148 1.52, H147 1.53, H149 1.53, Si12 2.37", "H146": "Si11 1.49"}, "loewdin_charges_e": {"Si11": 0.16, "Si12": 0.06, "Ge145": 0.27, "H146": -0.04, "mean of all atoms": 0.04}, "gap_eV": {"r²SCAN+rVV10": 0.8, "HSE06-D3(BJ)": 1.19}, "dipole_e_Å": -0.21}]}, "structures": {"about": "Positions in Å of the reacting groups and the atoms that hold them, with the vacuum along +z. The slab is periodic in its plane, so two bonded atoms may be printed a cell apart. The minima and saddles are r²SCAN+rVV10's.", "the path's start": "Si11 8.48 7.57 14.77; Si12 10.78 7.57 15.42; Si23 7.69 5.57 13.86; Si24 11.26 5.81 13.89; Si27 7.69 9.57 13.86; Si28 11.26 9.34 13.89; Ge145 7.83 7.57 17.84; H146 7.51 7.57 16.27; H147 6.44 7.57 18.45; H148 8.61 6.30 18.09; H149 8.61 8.84 18.10", "the saddle": "Si11 8.37 7.57 14.85; Si12 10.72 7.57 15.29; Si23 7.68 5.57 13.86; Si24 11.26 5.76 13.87; Si27 7.68 9.58 13.86; Si28 11.26 9.39 13.87; Ge145 9.07 7.55 17.73; H146 7.86 7.58 16.35; H147 7.73 7.57 18.49; H148 9.75 6.22 17.99; H149 9.81 8.83 18.06", "the path's end": "Si11 8.21 7.57 15.09; Si12 10.61 7.57 15.11; Si23 7.68 5.62 13.89; Si24 11.25 5.72 13.83; Si27 7.68 9.52 13.89; Si28 11.25 9.43 13.82; Ge145 11.72 7.62 17.21; H146 7.70 7.57 16.49; H147 11.49 8.96 17.89; H148 11.24 6.50 18.13; H149 13.22 7.44 16.97"}, "run_times": ["relaxations with the learned potential PET-MAD and D3(BJ) (144 atoms): 43 s on 8 vCPUs (AMD EPYC).", "r²SCAN+rVV10 relaxation in our DFT code, with the learned potential PET-MAD choosing the steps, 3 runs (144 to 149 atoms): 59 to 138 s each on 16 vCPUs (AMD EPYC, Intel Xeon).", "r²SCAN+rVV10 single point in our DFT code, with a search for lower electronic states, 6 runs (144 to 149 atoms): 162 to 253 s each on 16 vCPUs (AMD EPYC, Intel Xeon).", "search for the step's paths with the learned potential PET-MAD and D3(BJ), 2 runs (149 to 163 atoms): 4,248 to 4,747 s each on 16 vCPUs (AMD EPYC).", "r²SCAN+rVV10 relaxation of a molecule in our DFT code, with the learned potential PET-MAD choosing the steps (5 atoms): 18 s on 8 vCPUs (AMD EPYC).", "r²SCAN+rVV10 single point of a molecule in our DFT code, with a search for lower electronic states (5 atoms): 19 s on 8 vCPUs (AMD EPYC).", "r²SCAN+rVV10 search for saddles and their ends in our DFT code, with the learned potential PET-MAD choosing the steps (149 atoms): 743 s on 16 vCPUs (AMD EPYC).", "rev-vdW-DF2 single point of a molecule in our DFT code, with a search for lower electronic states (5 atoms): 11 s on 8 vCPUs (AMD EPYC).", "RPBE single point of a molecule in our DFT code, with a search for lower electronic states (5 atoms): 6 s on 8 vCPUs (AMD EPYC).", "HSE06-D3(BJ) single point of a molecule in our DFT code, with a search for lower electronic states (5 atoms): 16 s on 8 vCPUs (AMD EPYC).", "rev-vdW-DF2 single point in our DFT code, with a search for lower electronic states (144 atoms): 74 s on 16 vCPUs (AMD EPYC).", "RPBE single point in our DFT code, with a search for lower electronic states (144 atoms): 69 s on 16 vCPUs (AMD EPYC).", "HSE06-D3(BJ) single point in our DFT code, with a search for lower electronic states (144 atoms): 21 s on one H200.", "rev-vdW-DF2 single points on 3 structures in our DFT code, with a search for lower electronic states (149 atoms): 245 s on 16 vCPUs (AMD EPYC).", "RPBE single points on 3 structures in our DFT code, with a search for lower electronic states (149 atoms): 187 s on 16 vCPUs (AMD EPYC).", "HSE06-D3(BJ) single points on 3 structures in our DFT code, with a search for lower electronic states (149 atoms): 54 s on one H200.", "r²SCAN+rVV10 force constants by finite differences in our DFT code, 4 runs (144 to 149 atoms): 396 to 955 s each on 16 vCPUs (AMD EPYC).", "r²SCAN+rVV10 force constants by finite differences in our DFT code (5 atoms): 53 s on 8 vCPUs (AMD EPYC)."]}